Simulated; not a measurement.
{"formula": "KSrBO3", "space_group": "P6_3/mmc", "property": "electric field gradients and quadrupole couplings", "method": {"name": "r²SCAN", "program": "dft", "known_error": "In our tests on 74 crystals, 83 quadrupole couplings of various elements lay typically 10% from the measured ones, and within 25% four times in five, though small ones can be far off."}, "notes": ["The gradients are for atoms at rest. Vzz is the tensor's principal value of largest size. A coupling is the size of eQVzz/h, for the isotope's tabulated quadrupole moment Q (Stone, IAEA, INDC(NDS)-0833, 2021).", "The remaining notes are on the crystal's structure and ground state.", "The gap in r²SCAN is typically 20 to 30% too narrow, by our tests."], "values": {"sites": {"K": {"Vzz_1e21_V_per_m2": 5.61, "asymmetry": 0.0, "isotope": "39K", "quadrupole_coupling_size_MHz": 8.18, "highest_NQR_line_MHz": 4.09}, "Sr": {"Vzz_1e21_V_per_m2": -4.81, "asymmetry": 0.0, "isotope": "87Sr", "quadrupole_coupling_size_MHz": 35.5, "highest_NQR_line_MHz": 5.92}, "B": {"Vzz_1e21_V_per_m2": 2.71, "asymmetry": 0.0, "Vzz_axis": "along c", "isotope": "11B", "quadrupole_coupling_size_MHz": 2.66, "highest_NQR_line_MHz": 1.33}, "O": {"Vzz_1e21_V_per_m2": -6.3, "asymmetry": 0.55, "isotope": "17O", "quadrupole_coupling_size_MHz": 3.9, "highest_NQR_line_MHz": 1.11}}}, "structure": {"cell": {"a": 5.619, "c": 6.705}, "sites": [["K", "2c", "1/3", "2/3", 0.25], ["Sr", "2a", 0, 0, 0], ["B", "2d", "1/3", "2/3", 0.75], ["O", "6h", 0.8091, 0.6182, 0.25]], "relaxed_in": "r²SCAN", "starting_structure": "a calculated one from the Alexandria database"}, "ground_state": {"method": "r²SCAN", "program": "dft", "energy_above_hull_meV_per_atom": 17, "magnetic_order": "none"}, "notes_on_the_results": {"notes": ["By Löwdin's projections, B's p orbital along the axis of Vzz holds 0.58 electrons, and the two across it 0.65 each on average. These counts move charge from anions to cations, so they compare only between sites with like neighbours, and to about 0.03 electron. In our tests an imbalance of under 0.2 electron followed the gradient poorly."]}, "run_times": {"this_property": ["r²SCAN single point with electric field gradients (12 atoms, 294 k-points): 11 s on 4 vCPUs (Intel Xeon).", "r²SCAN single point (12 atoms, 294 k-points): 15 s on 4 vCPUs (Intel Xeon).", "Together these used 1.7 vCPU-minutes."]}}